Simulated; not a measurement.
{"formula": "K2Th(AsO4)2", "space_group": "P2_1/c", "property": "Bader charges", "method": {"name": "r²SCAN, with Bader's analysis of the density", "program": "our DFT code", "known_error": "In our tests on over 100 crystals, our DFT code's and VASP's mean charges of an element differed by 0.01 e in the median, and by about 0.3 e at most, in perchlorates, where our DFT code's match a calculation with all the electrons."}, "notes": ["A Bader charge is not an oxidation state: in a salt it's usually smaller, and in an alloy it also counts how the atoms share the space.", "Our own script averages the atoms' charges, and gives any maximum of the density on a bond between two like atoms of a non-metal or metalloid to those atoms.", "The values leave out spin–orbit coupling.", "The remaining notes are on the crystal's structure and ground state.", "The gap in r²SCAN is typically 20 to 30% too narrow, by our tests."], "values": {"mean_charges_e": {"K": 0.88, "Th": 2.89, "As": 2.8, "O": -1.28}, "mean_basin_volumes_Å3": {"K": 19.3, "Th": 17.3, "As": 7.7, "O": 15.8}}, "structure": {"cell": {"a": 7.777, "b": 11.412, "c": 9.948, "beta": 116.39}, "sites": [["K", "4e", 0.1443, 0.1258, 0.0433], ["K", "4e", 0.3348, 0.1201, 0.4535], ["Th", "4e", 0.2559, 0.6364, 0.2805], ["As", "4e", 0.0639, 0.6387, 0.8538], ["As", "4e", 0.4664, 0.6324, 0.6409], ["O", "4e", 0.027, 0.0151, 0.7445], ["O", "4e", 0.0413, 0.2403, 0.2492], ["O", "4e", 0.0497, 0.6413, 0.0182], ["O", "4e", 0.2328, 0.6057, 0.5241], ["O", "4e", 0.292, 0.6568, 0.8792], ["O", "4e", 0.4261, 0.022, 0.7362], ["O", "4e", 0.4437, 0.139, 0.9863], ["O", "4e", 0.497, 0.7386, 0.2318]], "relaxed_in": "r²SCAN", "starting_structure": "a measured one from the Crystallography Open Database"}, "ground_state": {"method": "r²SCAN", "program": "our DFT code", "energy_above_hull_meV_per_atom": 0, "magnetic_order": "none"}, "run_times": {"this_property": ["Our DFT code, r²SCAN single point with Bader charges (52 atoms, 48 k-points): 46 s on 16 vCPUs (AMD EPYC)."]}}